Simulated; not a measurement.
{"film": "amorphous In–Ga–Zn oxide (In:Ga:Zn = 1:4:1)", "defect": "an oxygen vacancy", "method": "Plane-wave PAW DFT in VASP 6.6.1, with the potentials In_d, Ga_d_GW, Zn, O and H, at 450 eV, in a periodic amorphous cell of about 72 metal atoms, made self-consistent at the one k-point (¼, ¼, ¼). Each run begins with a rough one in PBEsol, which in a charged cell gives a BRMIX warning, as it starts from neutral atoms. Every run is a single point at a structure that r²SCAN relaxed in our DFT code, in a cell that a learned potential had quenched. A defect's structure is a minimum from a search about one site. It needn't be the lowest there, nor its charge the stable one. The cell has one defect for about 100 O, and a uniform background cancels any charge. Its O are matched to the perfect film's by the least movement, which also names any vacant site, and a distance from the defect is from the nearest of that site and its H. r²SCAN and LAK are meta-GGAs, and HSE06 is a screened hybrid. A quadrupole coupling, as NMR sees it, is C_Q = eQV_zz/h, where V_zz is the largest principal value in size of the electric field gradient at the nucleus, with the atoms at rest and no spin. η is that tensor's asymmetry, from 0 to 1, and near 1 the sign of C_Q means little. Q is 2.85783 for ²H, −25.58 for ¹⁷O, 772 for ¹¹⁵In, 107 for ⁷¹Ga and 122 for ⁶⁷Zn, in mb (Pyykkö, Mol. Phys. 116, 1328, 2018), the last good to 8%. The cores are frozen, so their polarisation is left out. The atoms described are any H, any hydroxyl's O, the nearest metal to any H on metal and, where electrons are trapped, the nearby metal or pair of metals whose spheres gain most s electrons in r²SCAN. Beside an H, those must also match the metals that hold the electrons in our DFT code. If that leaves no O or no metal, the most changed one is added, which is that within 4 Å whose 1s level the defect moves most, up or down. In, Ga and Zn count as bonded to O within 2.65, 2.35 and 2.5 Å, and to H within 2.45, 2.2 and 2.25, and H to O within 1.3.", "film's_making": "The film is modelled by 8 cubic, periodic and stoichiometric cells of 174 atoms, with no surface and no hydrogen of their own. A learned potential cooled each from a melt, at 10 K/ps from 1,900 to 700 K, at no pressure. r²SCAN relaxed the cells to zero pressure, though a cube keeps a shear stress of about 1 GPa, and aged them: it put a vacancy (neutral, and +2) or a proton at each O, or a hydride beside each metal atom, relaxed, undid that and relaxed again, and kept any form that was over 0.04 eV lower with no O–O or metal–metal bond. A wider search can still find lower ones. A sputtered or ALD film isn't made so, and its structure may differ.", "known_errors": "Against PySCF's r²SCAN with all electrons in 11 small molecules, the gradients at In, Ga and Zn were on average 10 to 12% too small with the usual potentials, and 2 to 4% with semicore ones, which free the next s and p shells. With either they were about 4% too small at O, and 3% too large at H. In four cells of amorphous InGaZnO₄, semicore potentials raised In's by 10%, Ga's by 9% and Zn's by 4%. No value here is corrected for that. In five defects' cells with the usual potentials, a cutoff of 600 eV or four k-points moved an element's in r²SCAN by under 1% on average. No larger cell was tried, and no second code has repeated a film.", "lab_check": "Against seven measured couplings of Zn, Ga and O in crystalline oxides and hydroxides, r²SCAN's median miss was 20%, which misses our bar of 15%, LAK's 20% and HSE06's 18%. r²SCAN's were 20 to 26% too small at three Ga, 43% at the one Zn, and up to 17% too large at three O. With semicore potentials, which we tried afterwards, its median miss was 18%. We found none at In or H, or in a film.", "series": "Quadrupole couplings: oxygen vacancies in amorphous In–Ga–Zn oxide (In:Ga:Zn = 1:4:1)", "cell": {"name": "cell 4, site 159", "atoms_with_no_defect": "In12 Ga48 Zn12 O102", "side_Å": 12.87, "film's_density_g/cm³": 5.53}, "charge": "+2", "metals_about_the_vacant_site_in_the_perfect_film": "In3Ga", "atoms_within_4_Å_of_the_defect_or_described_below,_by_their_numbers_in_this_cell,_xyz_in_Å": "the vacant site: 0.00 0.00 0.00; O 152: 0.14 -2.00 -1.14; O 119: -0.73 1.92 1.09; O 136: 2.23 0.52 -0.56; In 4: -0.72 -2.00 1.06; O 162: -2.26 -0.91 0.26; In 1: -2.21 1.07 -0.17; In 9: 1.26 2.09 0.51; Ga 43: 1.53 -0.98 -1.72; O 95: -0.12 -0.62 2.70; O 147: 0.94 2.63 -1.52; Ga 22: 1.75 -0.75 2.58; O 81: -1.97 1.16 -2.27; O 155: 1.22 0.44 -3.02; O 101: 1.76 1.26 2.57; O 161: 1.32 -2.68 1.56; In 3: -0.45 1.52 3.15; Ga 12: -0.54 1.02 -3.37; O 126: 3.25 -0.86 1.58; O 141: 3.08 -1.83 -1.04; Ga 23: 2.58 1.66 -2.23", "about_this_form": ["The film doesn't go back once this defect is undone, so its changes include a lasting rearrangement."], "nuclei": [{"nucleus": "¹⁷O of atom 119", "is": "the most changed O within 4 Å", "neighbours_(and_how_many_O_each_metal_has)": "In at 2.08 Å (5 O), In at 2.12 Å (5 O), In at 2.12 Å (6 O)", "from_the_defect_Å": 2.32, "in_the_perfect_film": "Ga at 1.91 Å (4 O), In at 2.15 Å (6 O), In at 2.18 Å (6 O), In at 2.41 Å (6 O)", "moved_from_there_Å": 0.41, "in_the_perfect_film_in_r²SCAN": {"C_Q_MHz": -2.11, "η": 0.33}, "C_Q_MHz": {"r²SCAN": 4.84, "LAK": 4.52, "HSE06": 5.1}, "η": {"r²SCAN": 0.63, "LAK": 0.64, "HSE06": 0.62}}, {"nucleus": "¹¹⁵In of atom 1", "is": "the most changed metal within 4 Å", "neighbours": "O at 2.03, 2.12, 2.12, 2.25 and 2.31 Å; nearest metal Ga at 2.99 Å", "from_the_defect_Å": 2.46, "in_the_perfect_film": "O at 2.03, 2.13, 2.22, 2.26, 2.41 and 2.41 Å; nearest metal Ga at 3.00 Å", "moved_from_there_Å": 0.25, "in_the_perfect_film_in_r²SCAN": {"C_Q_MHz": -252, "η": 0.39}, "C_Q_MHz": {"r²SCAN": 273, "LAK": 269, "HSE06": 289}, "η": {"r²SCAN": 0.37, "LAK": 0.38, "HSE06": 0.37}}], "other_atoms_within_4_Å": {"columns": "the atom (and its neighbours), its distance from the defect in Å, C_Q in MHz in the perfect film in r²SCAN, the same here in r²SCAN, LAK and HSE06, and η here in r²SCAN", "rows": ["O 152 (InGa2, was Ga3) 2.30 5.10 5.97 5.64 6.17 0.61", "O 136 (InGa3, was InGa2) 2.36 4.30 2.27 2.21 2.32 0.25", "In 4 (6 O) 2.38 181 -207 -206 -219 0.55", "O 162 (In3) 2.46 3.83 5.37 4.83 5.66 0.48", "In 9 (5 O, was 6 O) 2.50 163 124 123 134 0.34", "Ga 43 (5 O, was 4 O) 2.50 15.9 25.3 25.5 26.2 0.22", "O 95 (In2GaZn) 2.78 2.00 1.99 1.89 2.11 0.72", "O 147 (InGa2) 3.18 4.33 3.75 3.48 3.95 0.88", "Ga 22 (5 O) 3.21 -20.2 -30.4 -30.6 -31.6 0.54", "O 81 (InGa2) 3.22 6.52 6.56 6.26 6.70 0.55", "O 155 (Ga3) 3.28 4.72 3.24 3.14 3.32 0.72", "O 101 (In2Ga2) 3.36 -2.18 -2.52 -2.39 -2.65 0.70", "O 161 (InGa2Zn) 3.37 3.32 4.31 4.04 4.46 0.47", "In 3 (6 O) 3.53 -164 207 203 216 0.97", "Ga 12 (4 O) 3.56 16.3 -18.0 -18.2 -18.9 0.98", "O 126 (Ga3) 3.71 4.20 -4.41 -4.16 -4.58 0.94", "O 141 (InGa3) 3.73 2.94 2.04 1.90 2.13 0.61", "Ga 23 (6 O) 3.79 16.3 -6.5 -6.5 -6.7 0.57"]}, "run_times": ["r²SCAN ground state, with core levels and field gradients, in VASP, 2 runs (173 to 174 atoms): 483 to 909 s each on 16 vCPUs (AMD EPYC, Intel Xeon).", "LAK ground state, with core levels and field gradients, in VASP (173 atoms): 564 s on 16 vCPUs (Intel Xeon).", "HSE06 ground state, with core levels and field gradients, in VASP (173 atoms): 2,772 s on 16 vCPUs (Intel Xeon)."]}